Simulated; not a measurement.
{"formula": "Sm2Ti2O5S2", "space_group": "I4/mmm", "property": "formation and cohesive energy", "units": {"formation energy": "eV per atom"}, "notes": ["The measured volume is a single paper's, mostly at room temperature, and other papers' can differ from it by 1 or 2%.", "These energies are for 0 K, without zero-point motion, and without spin–orbit coupling unless their method names it.", "The starting structure is a measured one from the Crystallography Open Database, with 11 atoms in the primitive cell.", "Our PAW files hold the 4f electrons of Sm in the core, as those of a trivalent ion, so its 4f moments and levels are left out unless a method treats that shell by name.", "A method without structure_from relaxed the crystal itself. Its time sums all of its runs on this crystal, with any search of magnetic orders. A method with structure_from starts from that ground state, whose runs its time leaves out, and so does one with relaxed_again_from, which then relaxes the crystal by its own method. Runs on elements and free atoms, which many crystals share, are mostly left out too. Machines differ, so like runs' times can differ severalfold. K-points are counted before symmetry."], "calculated": {"the local density approximation": [{"method": "LDA", "program": "our DFT code", "notes": ["Its PAW files were made for PBE, and in tests two programs' LDA formation energies typically differed by 0.01 eV per atom, and by 0.02 in oxides."], "values": {"formation energy": -3.18}, "volume_above_measured_percent": -3.9, "vCPU_hours": 0.099, "longest_run": "Our DFT code, LDA relaxation (11 atoms, 128 k-points, 7 steps): 31 s on 4 vCPUs (Intel Xeon)"}], "GGAs": [{"method": "BLYP", "program": "our DFT code", "values": {"formation energy": -2.988}, "volume_above_measured_percent": 6.0, "vCPU_hours": 0.078, "longest_run": "Our DFT code, BLYP relaxation (11 atoms, 128 k-points, 7 steps): 34 s on 4 vCPUs (Intel Xeon)"}, {"method": "PBE", "program": "VASP 6.6.1", "values": {"formation energy": -2.897}, "volume_above_measured_percent": 2.1}, {"method": "PBE", "program": "our DFT code", "values": {"formation energy": -2.893}, "volume_above_measured_percent": 2.1, "vCPU_hours": 0.1, "longest_run": "Our DFT code, PBE relaxation (11 atoms, 128 k-points, 8 steps): 40 s on 4 vCPUs (Intel Xeon)"}, {"method": "PBEsol", "program": "our DFT code", "values": {"formation energy": -2.977}, "volume_above_measured_percent": -1.5, "vCPU_hours": 0.09, "longest_run": "Our DFT code, PBEsol relaxation (11 atoms, 128 k-points, 6 steps): 32 s on 4 vCPUs (Intel Xeon)"}, {"method": "PBEsol", "program": "VASP 6.6.1", "values": {"formation energy": -2.985}, "volume_above_measured_percent": -1.5}, {"method": "revPBE", "program": "our DFT code", "values": {"formation energy": -2.759}, "volume_above_measured_percent": 4.0, "vCPU_hours": 0.1, "longest_run": "Our DFT code, revPBE relaxation (11 atoms, 128 k-points, 8 steps): 42 s on 4 vCPUs (Intel Xeon)"}, {"method": "RPBE", "program": "our DFT code", "values": {"formation energy": -2.745}, "volume_above_measured_percent": 4.7, "vCPU_hours": 0.1, "longest_run": "Our DFT code, RPBE relaxation (11 atoms, 128 k-points, 9 steps): 48 s on 4 vCPUs (Intel Xeon)"}], "GGAs with dispersion forces": [{"method": "BEEF-vdW", "program": "VASP 6.6.1", "values": {"formation energy": -2.912}, "volume_above_measured_percent": 3.0}, {"method": "optB86b-vdW", "program": "VASP 6.6.1", "values": {"formation energy": -3.071}, "volume_above_measured_percent": 0.3}, {"method": "optB88-vdW", "program": "VASP 6.6.1", "values": {"formation energy": -3.139}, "volume_above_measured_percent": 1.4}, {"method": "PBE+D3", "program": "our DFT code", "values": {"formation energy": -2.944}, "volume_above_measured_percent": -0.2, "vCPU_hours": 0.096, "longest_run": "Our DFT code, PBE+D3 relaxation (11 atoms, 128 k-points, 6 steps): 29 s on 4 vCPUs (Intel Xeon)"}, {"method": "rev-vdW-DF2", "program": "VASP 6.6.1", "values": {"formation energy": -3.061}, "volume_above_measured_percent": 0.4}, {"method": "revPBE+D3", "program": "our DFT code", "values": {"formation energy": -2.87}, "volume_above_measured_percent": -0.5, "vCPU_hours": 0.094, "longest_run": "Our DFT code, revPBE+D3 relaxation (11 atoms, 128 k-points, 6 steps): 32 s on 4 vCPUs (Intel Xeon)"}, {"method": "rVV10", "program": "VASP 6.6.1", "values": {"formation energy": -3.052}, "volume_above_measured_percent": 3.6}, {"method": "vdW-DF-cx", "program": "VASP 6.6.1", "values": {"formation energy": -3.034}, "volume_above_measured_percent": -0.7}, {"method": "vdW-DF2", "program": "VASP 6.6.1", "values": {"formation energy": -3.153}, "volume_above_measured_percent": 7.8}, {"method": "vdW-DF3-opt2", "program": "VASP 6.6.1", "values": {"formation energy": -3.09}, "volume_above_measured_percent": 0.0}], "meta-GGAs": [{"method": "LAK", "program": "VASP 6.6.1", "values": {"formation energy": -3.181}, "volume_above_measured_percent": 3.3, "notes_on_the_results": {"notes": ["Its formation energy is from rhombohedral Sm (space group R-3m, with weak antiferromagnetic 5d moments in LAK), ω-Ti (space group P6/mmm, ferrimagnetic in LAK, unlike the real metal; LAK puts this form 16 meV per atom lower than hcp Ti), O₂ molecules and orthorhombic S₈ (space group Fddd)."]}}, {"method": "MS2", "program": "VASP 6.6.1", "values": {"formation energy": -3.028}, "volume_above_measured_percent": -0.3}, {"method": "revTPSS", "program": "VASP 6.6.1", "notes": ["In our tests this functional took one or more elements, which it isn't run on, to energies that seem too low by over 0.1 eV per atom. A compound could do the same."], "values": {"formation energy": -2.962}, "volume_above_measured_percent": 0.8}, {"method": "SCAN", "program": "VASP 6.6.1", "values": {"formation energy": -3.214}, "volume_above_measured_percent": -0.1, "notes_on_the_results": {"notes": ["Its formation energy is from rhombohedral Sm (space group R-3m), ω-Ti (space group P6/mmm, ferrimagnetic in SCAN, unlike the real metal; SCAN puts this form 27 meV per atom lower than hcp Ti), O₂ molecules and orthorhombic S₈ (space group Fddd)."]}}], "hybrid functionals": [{"method": "HSE06+D3", "program": "our DFT code", "values": {"formation energy": -3.123}, "volume_above_measured_percent": -3.1, "vCPU_hours": 0.9, "longest_run": "Our DFT code, HSE06+D3 relaxation (11 atoms, 49 k-points, 6 steps): 1.9 min on 16 vCPUs (AMD EPYC)", "notes_on_the_results": {"notes": ["Its formation energy is from rhombohedral Sm (space group R-3m), ω-Ti (space group P6/mmm, ferrimagnetic in the lowest state that our search found in HSE06+D3, unlike the real metal; HSE06+D3 puts this form 37 meV per atom lower than hcp Ti), O₂ molecules and orthorhombic S₈ (space group Fddd)."]}}, {"method": "HSEsol", "program": "our DFT code", "values": {"formation energy": -3.16}, "volume_above_measured_percent": -2.7, "vCPU_hours": 1.0, "longest_run": "Our DFT code, HSEsol relaxation (11 atoms, 49 k-points, 8 steps): 2.5 min on 16 vCPUs (AMD EPYC)", "notes_on_the_results": {"notes": ["Its formation energy is from rhombohedral Sm (space group R-3m), ω-Ti (space group P6/mmm, ferrimagnetic in the lowest state that our search found in HSEsol, unlike the real metal; HSEsol puts this form 27 meV per atom lower than hcp Ti), O₂ molecules and orthorhombic S₈ (space group Fddd)."]}}, {"method": "r²SCAN0", "program": "our DFT code", "values": {"formation energy": -3.268}, "volume_above_measured_percent": -0.9, "vCPU_hours": 0.85, "longest_run": "Our DFT code, r²SCAN0 relaxation (11 atoms, 49 k-points, 6 steps): 1.8 min on 16 vCPUs (AMD EPYC)", "notes_on_the_results": {"notes": ["Its formation energy is from rhombohedral Sm (space group R-3m, with weak ferrimagnetic 5d moments in r²SCAN0), ω-Ti (space group P6/mmm, ferrimagnetic in the lowest state that our search found in r²SCAN0, unlike the real metal; r²SCAN0 puts this form 99 meV per atom lower than hcp Ti), O₂ molecules and orthorhombic S₈ (space group Fddd)."]}}]}, "without_a_value": [{"methods": ["HSE06 in VASP"], "why": "Our set-up doesn't run it."}, {"methods": ["AM05 in VASP"], "why": "It ran, and gave no value of this that we count. Its report says: Elemental O couldn't be calculated in AM05, so there is no formation energy."}, {"methods": ["r²SCAN in ABINIT"], "why": "Our set-up doesn't run it."}, {"methods": ["r²SCAN-L in VASP"], "why": "Our set-up doesn't run it."}, {"methods": ["OFR2 in VASP"], "why": "Our set-up doesn't run it."}]}